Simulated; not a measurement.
{"formula": "Cu4SiP10", "space_group": "R3m", "property": "optical response and colour of a metal", "method": {"name": "r²SCAN", "program": "dft", "known_error": "In our tests on 21 metals, its reflectance near 633 nm missed the measured one by 4 percentage points in the median, but by 19 to 28 in copper, TiN and AuAl₂, and in an earlier test by 38 in VN."}, "notes": ["The spectrum is that of independent particles, without local fields or spin–orbit coupling. The free electrons' damping isn't calculated, but taken as 0.1 eV. The transitions between bands are smeared by 0.1 eV, and their lifetimes, which would smooth peaks and dips, are left out.", "A reflectance is a flat surface's at normal incidence, and the colour is that of its mirror reflection in daylight. They and ε are means over polarisations. The film is free-standing and has that mean ε, and the sunlight is AM1.5G. The sphere is far smaller than the wavelength, and a value for a range is a mean over photon energy.", "r²SCAN puts the filled d bands of Cu too high, so any transitions from them begin too low, in a true metal by some tenths of an eV."], "caution": "Some of these results are doubtful; see the notes after them.", "structure": {"cell": {"a": 7.048, "c": 17.418}, "sites": [["Cu", "3a", 0, 0, 0], ["Cu", "9b", 0.1313, 0.8687, 0.4697], ["Si", "3a", 0, 0, 0.5875], ["P", "3a", 0, 0, 0.1261], ["P", "9b", 0.1653, 0.8347, 0.8309], ["P", "9b", 0.1648, 0.8352, 0.3355], ["P", "9b", 0.1668, 0.8332, 0.9546]], "relaxed_in": "r²SCAN", "starting_structure": "a guess, made by putting other elements into another crystal's structure, and relaxing or resizing it with learned potentials"}, "values": {"unscreened_plasma_energy_of_free_electrons_eV": null, "polarisation_of_plasmon_and_onset": "none, as they are those of the mean ε", "lowest_plasmon_eV": null, "interband_onset_eV": 0.86, "reflectance_percent": {"450 nm": 40, "550 nm": 43, "633 nm": 41, "650 nm": 40}, "permittivity_at_633_nm": {"ε1": 17, "ε2": 9.2}, "interband_ε2": {"0.5 eV": 0.45, "0.75 eV": 0.49, "1 eV": 2.8, "1.25 eV": 3.7, "1.5 eV": 7.3, "2 eV": 9.8, "3 eV": 15, "5 eV": 14}, "colour_CIELAB": {"L*": 71, "a*": 0, "b*": 1, "C*": 1}, "sunlight_absorbed_by_an_opaque_piece_percent": 59, "daylight_through_a_10_nm_film_percent": 30, "width_of_hyperbolic_range_eV": 0.0, "absorption_of_a_small_sphere_in_water_um2_per_um3": {"400 to 700 nm": 6.2, "700 to 1350 nm": 1.6}, "mean_interband_ε2_from_800_to_2500_nm": 2.9}, "ground_state": {"method": "r²SCAN", "program": "dft", "energy_above_hull_meV_per_atom": 66, "magnetic_order": "none"}, "notes_on_the_results": {"notes": ["In this method it is a semimetal, whose few free carriers depend on how the Fermi level is smeared. Their plasma energy comes out about 1.2 eV (1.2 across c and 1.3 along c), which is too rough to count as a value, and the plasmon gets none either.", "Up to 8 eV, the mean ε₂ of the transitions between bands has local peaks of 13 at 2.2 eV and 20 at 3.5 eV. It first reaches 1 at 0.86 eV.", "At 633 nm, depending on the polarisation, it reflects 39% across c and 45% along c, a contrast of 6 points.", "The absorption of a small sphere of it in water has no strong, clear peak between 0.5 and 5 eV, but rises to 38 μm² per μm³ by 5 eV. The sphere's plasmon needs ε₁ near −3.5 and a small ε₂."]}, "run_times": {"this_property": ["r²SCAN single point with independent-particle optics (15 atoms, 6×6×6 k-mesh, 141 bands, k·p interpolation between the k-points): 1.7 min on 4 vCPUs (AMD EPYC)."]}}